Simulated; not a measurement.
{"property": "adsorption energy", "adsorbate": "N2", "adsorbate_name": "nitrogen", "adsorbate_formula": "N2", "surface": "bare bixbyite In₂O₃(111)", "series": ["Adsorption of light diatomic gases on bare bixbyite In₂O₃(111), changing the molecule", "Adsorption of N2 on bare oxides, changing the oxide", "Adsorption of N2 on bixbyite In₂O₃(111), changing how the surface is ended"], "definition": "The energy of the slab with one adsorbate, less those of the relaxed clean slab and the free adsorbate, so that a negative one means binding. It has no zero-point, thermal or spin–orbit term.", "method": "Plane-wave PAW DFT in our DFT code, with a dipole correction and Gaussian smearing of 0.01 eV, extrapolated to none. r²SCAN+rVV10 relaxed the slabs at a cutoff of 570 eV with the Γ point. rev-vdW-DF2, RPBE-D3, HSE06-D3 and ωB97M-V are self-consistent single points on those structures, at 510 eV (570 for ωB97M-V). D3 is the dftd3 library's, with zero damping for RPBE and Becke–Johnson damping for HSE06. VASP 6.6.1 repeated the main single points at 600 eV, from two starts of the spins and with a free moment. The free adsorbate is in a box, at Γ. Our DFT code's cutoffs are the middle of a smooth edge, and its single points have its search for lower electronic states. The slab's runs have no spin, and that with the adsorbate was tested for a magnetic state.", "slab": "The slab was cut from the bulk crystal, with 3 trilayers, of which the lowest is held. Its back is bare and relaxed. Its cell has 72 O and 48 In, and one adsorbate on one side, which is 0.56 per nm².", "search": "The learned potential PET-MAD with D3 proposed poses from 80 starts and 24 further moves. DFT took a few steps in 10 trials, and went on to relax 4. The search was for the whole molecule, and didn't look for its reactions, whose products may lie much lower. Starts were put in contact, so a barrier may lie between the gas and a structure here.", "known_errors": "Against 25 measured energies of small molecules on bare MgO, TiO₂ and ZnO, r²SCAN+rVV10 passed our check. It missed them by 0.12 eV on average (20% of their mean), always binding too strongly, and changes between like cases by 0.08 eV (23%). The other methods' errors in the energies were 9% in rev-vdW-DF2, 17% in RPBE-D3, 24% in HSE06-D3 and 19% in ωB97M-V. In 76 adsorptions of molecules on silicon and, less often, its oxide and nitride, mostly weak ones, the mean differences from our values corrected to CCSD(T) were 8% (0.05 eV) for r²SCAN+rVV10, 10% for rev-vdW-DF2, 12% for ωB97M-V, 15% for RPBE-D3 and 17% for HSE06-D3. In 70 random cases, two searches that were at least as thorough as this one differed by over 0.05 eV in five (by up to 1.2 eV, or about 50%), and in a sixth only one of them found a minimum with the molecule whole. So a lower structure is missed in a few per cent or more. In 25 cases, 1.3 to 2 times the area moved the energy by 0.02 eV on average (1%), and 0.19 at most. In 27 cases on nine crystalline faces, a slab half as thick again moved it by 0.01 eV on average (1%) and 0.08 at most, but on rutile TiO₂(110) the thickness moved it by up to 0.3 eV (12%).", "adsorption_energy_eV": {"r²SCAN+rVV10": -0.24, "rev-vdW-DF2": -0.17, "RPBE-D3": -0.18, "HSE06-D3": -0.23, "ωB97M-V": -0.24, "r²SCAN+rVV10 in VASP": -0.24}, "agreement": "The 5 functionals agree on the sign. They span 0.07 eV, or 29% of r²SCAN+rVV10's value.", "in_r²SCAN+rVV10": {"geometry": {"about": "A bond here is a distance within 0.4 Å of the sum of two covalent radii, or 0.3 Å with H.", "binding": "No atom of it is within bonding distance of the surface, and it has no ordinary hydrogen bond.", "pair_that_comes_nearest_to_a_bond_ang": {"adsorbate N to surface In": 2.9}, "height_of_its_lowest_N_over_the_outermost_O_ang": 1.33, "its_most_changed_bonds_free_and_adsorbed_ang": {"N–N": [[1.092, 1.093]]}, "largest_move_in_the_slab_but_for_H_ang": {"O": 0.02}, "shortest_distance_to_its_periodic_images_ang": 13.73}, "parts_of_the_energy_eV": {"straining_the_slab": 0.0, "straining_the_adsorbate": 0.0, "joining_the_two_in_those_shapes": -0.24}, "rVV10's_term_within_the_whole_eV": -0.11, "bader_charges_e": {"net_on_the_adsorbate's_atoms": -0.01}, "dipole_of_the_free_adsorbate_debye": 0.0, "shift_of_the_vacuum_level_on_adsorption_eV": -0.08, "vibrations": {"about": "Harmonic and unscaled. The slab is fixed. Modes against the surface are rough, and those under 100 cm⁻¹ aren't listed.", "free_per_cm": [2430], "adsorbed_per_cm": [2420, 110], "change_of_zero_point_energy_on_adsorption_eV": 0.02}, "other_relaxed_structures": [{"binding": "Its N is near enough to the surface's In for a long or partial bond.", "closest_bonds": ["adsorbate N to surface In (which had bonds to 5 O), 2.81 Å"], "energy_from_the_same_zero_eV": -0.24}], "structure": {"about": "In Å, from the slab's nearest atom, with z along the outward normal.", "cell_ang": [[14.324, 0.0, 0.0], [-7.162, 12.405, 0.0], [0.0, 0.0, 25.0]], "adsorbate": ["N 2.31 -0.20 3.13", "N 1.69 -0.53 2.29"], "nearest_atoms_of_the_slab": ["In 0.00 0.00 0.00", "O 0.24 1.87 0.96", "O 1.86 0.61 -0.90", "O 0.57 -1.99 -0.65", "In 3.93 0.19 -0.38", "O 3.79 -1.89 -0.41", "In 2.09 -3.40 -0.15", "O 3.81 2.11 0.46", "O -1.71 -1.16 0.60", "In 1.86 2.77 -0.14"]}}, "orbital_levels_from_the_vacuum_eV": {"about": "A thin slab's edges differ from a thick crystal's, and may be those of either face. An empty level within 1.2 eV of the vacuum is left out.", "r²SCAN+rVV10": {"clean_slab_over_the_whole_zone": {"highest_filled": -6.5, "lowest_empty": -5.09}, "free_adsorbate": {"highest_filled": -10.7, "lowest_empty": -1.54}, "with_the_adsorbate_on_the_mesh": {"highest_filled": -6.43, "lowest_empty": -5.0, "shares_of_those_on_the_adsorbate": [0.0, 0.0]}}, "HSE06": {"clean_slab_over_the_whole_zone": {"highest_filled": -7.18, "lowest_empty": -4.79}, "free_adsorbate": {"highest_filled": -11.78}, "with_the_adsorbate_on_the_mesh": {"highest_filled": -7.11, "lowest_empty": -4.71, "shares_of_those_on_the_adsorbate": [0.0, 0.0]}}}, "runs_below": "They are those on the slab with its adsorbate, and any that ran out of memory. The references' had like inputs, and are left out with their warnings. The first steps were stopped after six on purpose, which our DFT code can call a failure.", "run_times": ["search for poses with the learned potential PET-MAD-S 1.6.0 and D3 (122 atoms): 1,104 s on 16 vCPUs (Intel Xeon).", "r²SCAN+rVV10 first steps from several poses in our DFT code, 3 runs (122 atoms): 287 to 641 s each on 8 vCPUs (AMD EPYC, Intel Xeon).", "r²SCAN+rVV10 relaxation in our DFT code, 4 runs (122 atoms): 31 to 306 s each on 8 vCPUs (AMD EPYC, Intel Xeon).", "r²SCAN+rVV10 forces at displaced structures, for vibrations, in our DFT code (122 atoms): 443 s on 8 vCPUs (AMD EPYC).", "r²SCAN+rVV10 single point in our DFT code, 2 runs (122 atoms): 134 to 436 s each on 8 vCPUs (AMD EPYC, Intel Xeon).", "rev-vdW-DF2 and RPBE single points in our DFT code (122 atoms): 44 s on 8 vCPUs (AMD EPYC).", "HSE06 single point in our DFT code (122 atoms): 617 s on 8 vCPUs (Intel Xeon).", "ωB97M-V single point in our DFT code (122 atoms): 1,819 s on 8 vCPUs (AMD EPYC)."]}